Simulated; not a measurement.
{"formula": "SmPtAs", "space_group": "P6_3/mmc", "property": "orbital make-up of the electronic states", "method": {"name": "r²SCAN, with Löwdin's projections of the states", "program": "our DFT code", "known_error": "In our tests on 61 crystals, our DFT code and VASP agreed within 0.05 eV on a centre and 1 point on a share nine times in ten, but another choice of orbitals often changes a share by 10 to 60% of itself, and typically moves a centre by 0.1 eV, or by 0.3 for an early metal's d and 0.7 for a metal's p."}, "notes": ["Our DFT code projects the states on free atoms' orbitals, made orthogonal by Löwdin's method, and our own script averages over energy, so counts and shares are approximate.", "A shell's centre is the mean energy of the middle 80% of its filled states, over all its element's atoms, and its marks are the means around their 10% and 90% points. Its count includes its share of the bonds, so a formally empty shell has one too.", "Energies are from the Fermi level, and states are counted down to −12 eV, or −17 for Sm 5d, As 4s and As 4p. A shell may have gaps between its marks, so its centre is a mean and needn't be a level. Weight in a distant band can pull a mark far out, and the centre too.", "Densities of states are of both spins, and are converged to about 5%, except beside narrow peaks and in dips. Those at the Fermi level are averaged over about 0.1 eV, so beside a steep edge they take in its tail.", "The rest of the states lies in shells that aren't named, such as most elements' outer s, or in no orbital, as between the atoms. Most metals' empty p shells aren't projected on, so their neighbours' counts and shares take in part of that weight.", "The d shell of Sm is wide enough to take in part of the neighbours' states, so its weight in the filled states and at the Fermi level can be too high.", "These states are calculated without spin–orbit coupling, which would split Pt 5d.", "The remaining notes are on the crystal's structure and ground state.", "Sm is calculated as trivalent, with its 4f electrons held in the core, so their moment and levels are left out. Its PAW file is pslibrary's, regenerated with an added f projector that was set by agreement with VASP.", "The ground state's values with spin–orbit coupling are our DFT code's without it, plus the changes that VASP finds in r²SCAN, since our DFT code can't add it with our PAW files that hold 4f electrons in the core."], "structure": {"cell": {"a": 4.301, "c": 15.715}, "sites": [["Sm", "2a", 0, 0, 0], ["Sm", "2b", 0, 0, 0.25], ["Pt", "4f", "1/3", "2/3", 0.132], ["As", "4f", "1/3", "2/3", 0.619]], "relaxed_in": "r²SCAN", "starting_structure": "a calculated one from the Materials Project"}, "values": {"filled_shells": {"Sm 5d": {"electrons_per_atom": 2.1, "centre_eV": -3.18, "lower_mark_eV": null, "upper_mark_eV": -0.7}, "Pt 5d": {"electrons_per_atom": 9.0, "centre_eV": -3.68, "lower_mark_eV": -5.5, "upper_mark_eV": -1.8}, "As 4s": {"electrons_per_atom": 1.5, "centre_eV": -11.92, "lower_mark_eV": -12.4, "upper_mark_eV": -7.1}, "As 4p": {"electrons_per_atom": 3.8, "centre_eV": -3.84, "lower_mark_eV": -6.3, "upper_mark_eV": -1.0}}, "states_at_the_fermi_level_per_eV_per_atom": 0.26, "mean_states_per_eV_per_atom_in_ranges_from_the_fermi_level": {"−1.5 to 0 eV": 0.52, "−0.3 to 0 eV": 0.19, "0 to 0.3 eV": 0.29, "0 to 1.5 eV": 0.41}, "shares_at_the_fermi_level_percent": {"Sm 5d": 58, "As 4p": 12, "Pt 5d": 10, "As 4s": 1, "the rest": 19}, "states_at_the_fermi_level_per_eV_per_atom_of_its_element": {"Sm 5d": 0.44, "Pt 5d": 0.078, "As 4s": 0.009, "As 4p": 0.092}}, "ground_state": {"method": "r²SCAN", "program": "our DFT code", "energy_above_hull_meV_per_atom": 0, "magnetic_order_without_4f_moments": "none"}, "notes_on_the_results": {"notes": ["Part of Sm 5d lies far down, among the s bands, which pull its lower mark down to −8.4 eV, so that isn't given as a value.", "Within 1.5 eV of the Fermi level the density of states, per eV and atom and averaged over about 0.1 eV, is highest (0.94) at −1.30 eV. Within 1.5 eV of the Fermi level it is lowest (0.17) at −0.25 eV."]}, "run_times": {"this_property": ["Our DFT code, r²SCAN single point with density of states (12 atoms, 300 k-points, 1,620-point k-mesh for the density of states): 18 s on 16 vCPUs (AMD EPYC)."]}}